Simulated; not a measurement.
{"material": "amorphous Si₄₈C₂₄B₁₇N₁₁ at 2.307 g/cm³", "nominal_atomic_percent": {"B": 17.0, "C": 24.0, "N": 11.0, "Si": 48.0}, "how_its_cells_were_made": "Learned potentials (NEPs) cooled 6 melts of about 100 atoms (starting temperature 3200 to 3700 K) at 7 to 31 K/ps, at the stated density. Of several coolings of each, the amorphous one of lowest energy was annealed by the learned potential PET-MAD. The amorphous ones were 1 from NEP89 and 5 from the NEP fitted to PBEsol. VASP, in r²SCAN+rVV10 without spin, then relaxed each glass's atoms at 0 K. Springs hindered gas molecules from forming while it was hot. The density is an input. So fast a quench leaves far more dangling bonds than a real film has, and the composition may really crystallise or unmix.", "cells": 6, "density": {"method": "It's an input.", "g_per_cm3": 2.31}, "pressure": {"method": "The static pressure at that density, in r²SCAN+rVV10 by our DFT code.", "known_error": "It was within 1.5 GPa of VASP's in 19 films. It depends on the quench, and isn't a prediction of a deposited film's stress.", "gpa": -5.5}, "thermal_conductivity": {"method": "Calculated by the harmonic theory of Allen and Feldman, in r²SCAN+rVV10 without spin, by our plane-wave PAW DFT code. That relaxed each cell's atoms again at its volume, to 0.003 eV/Å, and found its force constants by perturbation theory, at 500 eV and the k-point (¼, ¼, ¼). They were interpolated to 4×4×4 wavevectors, with the long-ranged forces of the Born charges. Those forces are left out in cells 1, 3, 4, 5 and 6, where the filled and empty levels at that k-point, which may be a defect's, lie within 0.5 eV, and the levels there are smeared by 0.05 eV. A mode's diffusivity sums its couplings to the others by the heat flux, and we gave that sum's delta function a Gaussian's standard deviation of 1.5 to 1.6 meV, which is four spacings of the lower half of the modes. The modes have Bose–Einstein statistics, and the structure is frozen at every temperature. Anharmonicity, the long free paths of sound waves, any electrons' heat and a film's interfaces are left out.", "known_error": "It failed its check, and can read far too low. For 17 films of silicon nitride, silicon and carbon at room temperature, it gave a median 0.7 of the measured value, and 0.4 to 1.0 for eight in ten. It told them apart no better than one constant does. Hydrogenated silicon came out at a third of the measured value, and a bulk diamond-like carbon at under a tenth. Three carbon films read 0.8 to 1.5 at room temperature, and 0.4 to 0.9 at 100 K.", "numerical_tests": "In tests on ten networks' cells, more k-points moved the value at 300 K by 1% or less, and the Born charges' forces by up to 3%. Twice the atoms raised silicon's by 11%. VASP's force constants, with our own sum, agreed within about 1% in one cell.", "cautions": ["Some of these results are doubtful; see the notes after them."], "at_300_k_w_per_m_k": 0.855, "its_standard_error_over_the_cells": 0.007, "by_cell_at_300_k_w_per_m_k": {"1": 0.828, "2": 0.877, "3": 0.851, "4": 0.851, "5": 0.867, "6": 0.855}, "thermal_diffusivity_at_300_k_mm2_per_s": 0.471, "by_temperature_w_per_m_k": {"100 K": 0.394, "150 K": 0.584, "200 K": 0.711, "250 K": 0.796, "300 K": 0.855, "400 K": 0.926, "500 K": 0.965, "600 K": 0.989}, "notes_on_the_results": {"cautions": ["In every cell, halving or doubling the Gaussian changes the value at 100 K by 11 to 18%."]}}, "minimum_thermal_conductivity": {"method": "Cahill and Pohl's formula, for comparison, with the speeds of sound from Voigt's averages of VASP's r²SCAN+rVV10 elastic constants. For those a learned potential proposed how the ions follow a strain.", "known_error": "For 17 films, the value at 300 K was a median 0.75 of the measured one, and 0.55 to 1.5 for eight in ten. It told them apart no better than one constant does.", "longitudinal_and_transverse_speeds_km_per_s": [8.76, 5.37], "at_300_k_w_per_m_k": 1.4, "at_high_temperature_w_per_m_k": 1.8}, "thermodynamics": {"method": "Our harmonic sums over the same r²SCAN+rVV10 modes of our DFT code, at constant volume.", "known_error": "They weren't checked against measurements. They leave out anharmonicity, expansion, the glass transition and the configurational entropy.", "heat_capacity_j_per_g_k": {"100 K": 0.227, "150 K": 0.405, "200 K": 0.559, "250 K": 0.686, "300 K": 0.788, "400 K": 0.933, "500 K": 1.03, "600 K": 1.09}, "vibrational_entropy_at_300_k_j_per_k_and_mole_of_atoms": 12.8, "zero_point_energy_mev_per_atom": 96.7}, "vibrations": {"method": "Our sums over the same harmonic r²SCAN+rVV10 modes and Allen–Feldman diffusivities of our DFT code, with the cells pooled. A participation ratio is 1 where all atoms share a mode's energy equally.", "known_error": "They weren't checked against measurements. In four cells of various glasses, VASP's wavenumbers agreed within about 5 cm⁻¹ (root mean square). So small a cell describes the lowest band poorly, and overstates a localised mode's participation ratio.", "columns": ["per cent of the modes", "their mean diffusivity in mm²/s", "per cent of the conductivity at 300 K", "their mean participation ratio at Γ", "per cent of the infrared intensity at Γ, by the Born charges of cell 2"], "by_wavenumber_per_cm": {"0 to 100": [1.6, 2.189, 11.8, 0.06, 0.1], "100 to 200": [10.9, 0.738, 26.3, 0.33, 1.0], "200 to 300": [14.5, 0.591, 26.0, 0.41, 1.3], "300 to 400": [14.9, 0.466, 18.9, 0.4, 2.7], "400 to 500": [13.0, 0.312, 9.6, 0.36, 3.5], "500 to 600": [9.5, 0.196, 3.7, 0.28, 6.4], "600 to 700": [8.9, 0.127, 1.8, 0.21, 9.6], "700 to 800": [7.8, 0.099, 1.0, 0.14, 12.9], "800 to 900": [6.9, 0.087, 0.6, 0.12, 18.6], "900 to 1000": [4.3, 0.061, 0.2, 0.09, 10.5], "1000 to 1100": [3.4, 0.041, 0.1, 0.08, 7.1], "1100 to 1200": [2.4, 0.032, 0.0, 0.06, 14.1], "1200 to 1300": [1.4, 0.019, 0.0, 0.05, 6.6], "1300 to 1400": [0.3, 0.004, 0.0, 0.04, 4.0], "1400 to 1500": [0.1, 0.0, 0.0, 0.02, 0.0], "1500 to 1600": [0.1, 0.002, 0.0, 0.02, 1.8]}}, "run_times": ["r²SCAN+rVV10 relaxation, perturbation theory and Allen–Feldman sums in our DFT code, 5 runs (100 atoms): 363 to 585 s each on 16 vCPUs (AMD EPYC).", "r²SCAN+rVV10 relaxation, perturbation theory with a field and Allen–Feldman sums in our DFT code (100 atoms): 635 s on 16 vCPUs (AMD EPYC)."]}